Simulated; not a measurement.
{"formula": "BaAs3", "space_group": "C2/m", "property": "surface energy and work function", "of": {"face": "(1 0 0)", "termination": "As, with 2 As at 1.25 Å beneath it as cut"}, "method": {"name": "r²SCAN+rVV10 on a slab", "program": "dft", "known_error": "In our r²SCAN tests, work functions were 0.2 eV too low on average and up to 0.7 (37 faces of 16 crystals), and five elements' mean surface energies within 21% of measurement; compounds' are untested."}, "notes": ["The surface stress is rough: in our test on one face of a metal, it went from 0.8 to 1.9 N/m with the mesh and the thickness.", "The cut parts a slightly buckled plane of atoms, and a face that ends in the whole plane can have very different values.", "The cut breaks 12.7 Ba–As (3.37 to 3.48 Å) and 2.1 As–As (2.49 Å) bonds per nm², for the two new faces together.", "The slab is bare and stoichiometric. A learned potential (PET-OMat) chose its cut and starting positions, from which r²SCAN+rVV10 relaxed it. A reconstruction may have been missed, and no other thickness was tried."], "caution": "Some of these results are doubtful; see the notes after them.", "values": {"surface_energy_J_per_m2": 0.62, "work_function_eV": 4.13, "tensile_surface_stress_averaged_over_directions_N_per_m": 1.1, "outer_atoms_move_out_from_slab_middle_A": {"As": -0.57}}, "structure": {"cell": {"a": 10.164, "b": 7.783, "c": 6.046, "beta": 113.39}, "sites": [["Ba", "4i", 0.1634, 0, 0.3371], ["As", "4i", 0.4953, 0, 0.2027], ["As", "8j", 0.1391, 0.2348, 0.8173]], "relaxed_in": "r²SCAN+rVV10", "starting_structure": "a calculated one from the Materials Project", "slab": {"atoms": 24, "thickness_A": 14.0, "surface_cell": {"a": 6.05, "b": 7.78, "gamma": 90.0}}}, "ground_state": {"method": "r²SCAN+rVV10", "program": "dft", "energy_above_hull_meV_per_atom": 0, "magnetic_order": "none"}, "notes_on_the_results": {"notes": ["Relaxing moves As atoms by up to 1.1 Å, so the values are of a face that has rearranged, and may no longer end as it was cut.", "The remaining notes are on the crystal's structure and ground state.", "Learned potentials relaxed some other structures of this formula and put them higher, and DFT didn't calculate them, so one may still be lower."]}, "run_times": {"this_property": ["The learned potential PET-OMat, first guess at the structure, which DFT may not use (8 atoms): 11 s on 4 vCPUs (AMD EPYC).", "The learned potential PET-OMat, screening and relaxations of candidate slabs, 3 runs (at most 112 atoms): from 57 s (1 face) to 2.6 min (12 faces) on 16 vCPUs (AMD EPYC), summing to 4.6 min.", "r²SCAN+rVV10 relaxation in a fixed cell, 5 runs (cell with vacuum): from 40 s (24 atoms, 36 k-points, 5 steps) to 7.7 min (48 atoms, 20 k-points, 10 steps) on 16 vCPUs, summing to 12 min.", "r²SCAN+rVV10 single point, 9 runs: from 16 s (8 atoms, 972 k-points) to 11 min (48 atoms, 48 k-points, cell with vacuum) on 16 vCPUs, summing to 19 min.", "r²SCAN+rVV10 single point with band energies (24 atoms, 81 k-points, bands at 20 k-points, cell with vacuum): 2.0 min on 16 vCPUs (Intel Xeon).", "Together these used 10 vCPU-hours.", "These runs were for 5 cuts of its faces together."]}}